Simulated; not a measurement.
{"formula": "Co2VGa", "space_group": "Fm-3m", "property": "surface energy and work function", "of": {"face": "(1 1 0)", "termination": "Co2VGa, with Co2VGa at 2.02 Å beneath it as cut"}, "method": {"name": "r²SCAN on a slab", "program": "dft", "known_error": "In our r²SCAN tests on four faces of Fe and Ni, work functions were 0.25 to 1.0 eV too low, and Fe's mean surface energy matched measurement; other magnets' are untested."}, "notes": ["Those differ slightly, which adds to the error of any difference between the runs, and can by itself fail a check.", "The slab was started in the crystal's magnetic order, and no other was tried at the face.", "The surface stress is rough: in our test on one face of a metal, it went from 0.8 to 1.9 N/m with the mesh and the thickness.", "The moments are sizes, for each element's outermost atoms, however deep those lie. Each is within a sphere whose radius is about 0.4 of its atom's shortest bond, so a change in that bond at the face changes the value by that alone.", "The cut breaks 17.3 Co–Co (2.86 Å), 17.3 Co–Ga (2.48 Å), 17.3 Co–V (2.48 Å) and 17.3 V–Ga (2.86 Å) bonds per nm², for the two new faces together.", "The slab is bare and stoichiometric. A learned potential (PET-OMat) chose its cut and starting positions, from which r²SCAN relaxed it. A reconstruction may have been missed, and no other thickness was tried.", "The remaining notes are on the crystal's structure and ground state.", "r²SCAN can give a metal moments that are too large, or that the real one lacks, and can choose the wrong order."], "structure": {"cell": {"a": 5.718}, "sites": [["Co", "8c", 0.25, 0.25, 0.25], ["V", "4a", 0, 0, 0], ["Ga", "4b", 0.5, 0.5, 0.5]], "relaxed_in": "r²SCAN", "starting_structure": "a measured one from the Crystallography Open Database", "slab": {"atoms": 24, "thickness_A": 12.1, "surface_cell": {"a": 4.04, "b": 5.72, "gamma": 90.0}}}, "values": {"surface_energy_J_per_m2": 2.47, "work_function_eV": 4.75, "tensile_surface_stress_averaged_over_directions_N_per_m": 2.6, "outer_atoms_move_out_from_slab_middle_A": {"Co": -0.1, "V": -0.05, "Ga": 0.14}, "moment_within_spheres_of_topmost_atoms_μB": {"Co": 1.13}, "their_moment_within_spheres_in_the_crystal_μB": {"Co": 1.12}}, "ground_state": {"method": "r²SCAN", "program": "dft", "energy_above_hull_meV_per_atom": 0, "magnetic_order": "ferromagnetic"}, "run_times": {"this_property": ["The learned potential PET-OMat, first guess at the structure, which DFT may not use (4 atoms): 7 s on 4 vCPUs (AMD EPYC).", "The learned potential PET-OMat, screening and relaxations of candidate slabs, 3 runs (at most 96 atoms): from 22 s (1 face) to 55 s (7 faces) on 16 vCPUs, summing to 1.7 min.", "r²SCAN relaxation in a fixed cell, 4 runs (spin-polarised, cell with vacuum): from 25 s (16 atoms, 81 k-points, 4 steps) to 2.4 min (32 atoms, 54 k-points, 7 steps) on 16 vCPUs (AMD EPYC), summing to 5.9 min.", "r²SCAN single point, 8 runs (spin-polarised): from 33 s (16 atoms, 196 k-points, cell with vacuum) to 5.8 min (32 atoms, 112 k-points, cell with vacuum) on 16 vCPUs (AMD EPYC), summing to 15 min.", "r²SCAN single point, 3 runs (4 atoms, spin-polarised): from 61 s (4,508 k-points) to 2.1 min (4,620 k-points) on 4 vCPUs (AMD EPYC), summing to 4.4 min.", "r²SCAN relaxation in a fixed cell, with its SCF unconverged, 2 runs (spin-polarised, cell with vacuum): 3.5 min (16 atoms, 81 k-points) and 25 min (32 atoms, 54 k-points) on 16 vCPUs (AMD EPYC).", "r²SCAN relaxation in a fixed cell (16 atoms, 81 k-points, spin-polarised, cell with vacuum, 5 steps): 9.0 min on 16 vCPUs (AMD EPYC).", "r²SCAN relaxation in a fixed cell (32 atoms, 54 k-points, spin-polarised, cell with vacuum, 8 steps): 87 min on 32 vCPUs (AMD EPYC).", "Together these used 63 vCPU-hours.", "These runs were for 6 cuts of its faces together."]}}